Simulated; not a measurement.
{"formula": "ZrSe3", "space_group": "Pmmn", "property": "the electronic and static permittivities, Born charges and optical vibrations at Γ", "method": {"name": "the dielectric response, starting from the crystal as relaxed in RPBE", "program": "our DFT code", "run_in": "RPBE", "as_run": ["Our DFT code calculated the response to a field and the vibrations at Γ by perturbation theory in RPBE, for the relaxed crystal. The k-mesh may be coarse for the vibrations. It wasn't refined further, since a small error in their forces would change the static permittivity by under 4%."], "by_quantity": ["birefringence: RPBE, of the electrons alone, at long wavelengths; in size", "refractive index: RPBE, of the electrons alone, at long wavelengths"], "in_general": "Perturbation theory gives the electronic permittivity and, except in most magnets, the Born charges. Where it can't take the ground state's functional, another stands in. Harmonic vibrations give the ions' part. Against measurements, r²SCAN's electronic permittivity was typically 5% off (HSE06's 2%), at worst 31% high or 66% low, and the top frequency 3%. Across 120 crystals, r²SCAN's static permittivity was typically 4% off below 20, and 21% above. Our DFT code gives the electrons' response and force constants. A repeat uses VASP. Our own scripts take slopes where runs give only forces or Berry phases, impose symmetry and sum rules, find the modes, and apply Gonze and Lee's formulas.", "caveats": ["In our tests r²SCAN's ε∞ was 7% above measurement in GaAs, but 29% in Cu₂O, whose band edge has d states."]}, "notes": ["Our DFT code calculated the response to a field and the vibrations at Γ by perturbation theory in RPBE, for the relaxed crystal. The k-mesh may be coarse for the vibrations. It wasn't refined further, since a small error in their forces would change the static permittivity by under 4%."], "caution": "Some of these results are doubtful; see the notes after them.", "values": {"electronic_permittivity": 7.39, "static_permittivity": 10.7, "refractive_index": 2.719, "birefringence": 1.22, "lowest_optical_vibration_at_Γ_in_cm⁻¹": 36, "highest_vibration_at_Γ_without_the_longitudinal_shift_in_cm⁻¹": 292, "highest_vibration_at_Γ_with_the_longitudinal_shift_in_cm⁻¹": 294}, "structure": {"origin_choice": 2, "cell": {"a": 3.814, "b": 5.593, "c": 11.428}, "sites": [["Zr", "2a", 0.25, 0.25, 0.13], ["Se", "2b", 0.25, 0.75, 0.0449], ["Se", "4e", 0.25, 0.5381, 0.7259]], "relaxed_in": "RPBE", "starting_structure": "a measured one from the Crystallography Open Database"}, "notes_on_the_results": {"notes": ["Electronic permittivity ε∞, with the ions held: 9.45 along a, 9.28 along b and 3.44 along c, with a mean of 7.39. Well below the gap and above the vibrations, the mean gives a refractive index of 2.719, and the birefringence is 1.220. Light that passes straight through the layers has indices of 3.046 and 3.074, which differ by 0.028. In RPBE, whose gaps are usually too narrow, the least direct gap is only 0.75 eV, so the index and the figures that follow from it may be too large. In our tests r²SCAN's ε∞ was 7% above measurement in GaAs, but 29% in Cu₂O, whose band edge has d states.", "Born charges in e, as means over directions: Zr +3.14 (principal values +0.98, +2.56 and +5.88), Se1 −1.77 (principal values −2.69, −2.07 and −0.57), Se2 −0.68 (principal values −1.60, −0.48 and +0.02).", "Static permittivity, with the ions free and the cell held: 17.1 along a, 11.3 along b and 3.56 along c, with a mean of 10.7. For a field straight across the layers it is 3.56. Of the 3.26 that the ions add to the mean, 2.48 comes from the vibration at 169 cm⁻¹ (kinetic energy 72% Zr and 28% Se), 0.35 from that at 118 cm⁻¹ (99% Se) and 0.30 from that at 201 cm⁻¹ (65% Zr and 35% Se). The polar vibrations' mean frequency, weighted by what each adds and taken over inverse squares, is 162 cm⁻¹. That leaves out those under 118 cm⁻¹, which together add only 0.09.", "Optical vibrations at Γ, without the longitudinal shift, run from 36 to 292 cm⁻¹, and number 21. The lowest one's kinetic energy is 97% Se, and the highest one's 89% Se and 11% Zr. With the field that a long polar wave brings, the highest frequency in any direction is 294 cm⁻¹."], "on_the_method": {"caveats": ["In RPBE, whose gaps are usually too narrow, the least direct gap is only 0.75 eV, so the index and the figures that follow from it may be too large.", "Its layers, chains or molecules are all but unbound in this functional, so its volume probably depends on where the relaxation stopped."]}}, "run_times": {"this_calculation": ["Our DFT code, RPBE DFPT Γ-point phonons, permittivity and Born charges with their ground state (8 atoms, 160 k-points, 700-point k-mesh for the density and further k-points of its own for the field's response): 5.1 min on 16 vCPUs (Intel Xeon)."]}}